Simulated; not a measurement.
{"formula": "Cu2Al2TeS3", "space_group": "C2", "property": "point defect", "of": {"defect": "interstitial H"}, "method": {"name": "HSE06 supercell at one k-point, with the atoms held where r²SCAN left them after a search in PBEsol, and corrected for its size", "program": "VASP 6.6.1, with our DFT code for the band gap and the permittivities, and pydefect 0.10.1 for the correction", "known_error": "Hydrogen's levels were 0.09 eV from measured ones on average in eight semiconductors."}, "notes": ["Charges from +1 to −1 were calculated, in a supercell of 48 atoms whose images lie 10.2 Å apart. There, at one mean-value k-point, away from Γ, VASP relaxed 14 defect structures with PBEsol, and then, with r²SCAN, the best at each charge that the defect held. A relaxation stops, often at its first step in the second functional, once it is predicted to gain under 4 meV more in the first or 8 meV in the second, and that gain is counted. One that runs out of steps may have up to 50 meV left. The size correction (after Kumagai and Oba) uses a static permittivity of 8.5 to 9.1 by axis.", "VASP then ran HSE06 on four of the defect's structures and on the perfect cell, with the atoms held. Those are the states that were stable in r²SCAN or might become so, and the hybrid hasn't tested any other charge. The valence-band top is the perfect cell's highest level, moved by r²SCAN's step from its k-point to the true top, and the gap of 2.4 eV is HSE06's by our DFT code. These values leave out spin–orbit coupling, which hardly changes the ground state's gap.", "Only its likeliest places were calculated, so a lower one may have been missed. Only the nearest neighbours are listed, so longer bonds may be left out.", "The remaining notes are on the crystal's structure and ground state.", "r²SCAN puts Cu's and Ag's filled d levels too high, so such a compound's gap is typically 0.6 to 1.1 eV too narrow, and can close."], "values": {"host_band_gap_eV": 2.38, "stable_charges": [1, -1], "further_charges_may_be_stable": true, "transition_levels": [{"charges": "+1/-1", "above_valence_band_eV": 0.93, "below_conduction_band_eV": 1.45}]}, "structure": {"cell": {"a": 12.073, "b": 5.477, "c": 5.485, "beta": 116.09}, "sites": [["Cu", "4c", 0.1373, 0, 0.8612], ["Al", "4c", 0.1321, 0.5441, 0.4006], ["Te", "2a", 0, 0.2658, 0], ["S", "2b", 0, 0.7727, 0.5], ["S", "4c", 0.25, 0.2785, 0.7402]], "relaxed_in": "r²SCAN", "starting_structure": "a calculated one from the Open Quantum Materials Database"}, "ground_state": {"method": "r²SCAN", "program": "our DFT code", "energy_above_hull_meV_per_atom": 46, "magnetic_order": "none"}, "notes_on_the_results": {"notes": ["As the Fermi level rises through the gap, the defect's charge goes from +1 to −1. (+1/−1) lies 0.93 eV above the valence-band top and 1.45 eV below the conduction-band bottom. It takes more than one electron at once, but there the charge 0 lies 0.03 eV higher, so near that a negative U isn't shown.", "Counting from the valence-band top, the study from r²SCAN's energies, in the same gap, has (+1/0) at 0.86 eV; (0/−1) at 1.21 eV.", "At a charge of +1, it has 1 S at 1.40 Å, and one Cu atom has moved 0.8 Å away from it. At a charge of −1, it has 2 Al at 1.68 to 1.92 Å and 1 Cu at 2.10 Å."]}, "run_times": {"this_property": ["Our DFT code, r²SCAN single point (8 atoms, 60 k-points): 9 s on 4 vCPUs (AMD EPYC).", "Our DFT code, HSE06 single point with band energies (8 atoms, 60 k-points, bands at 4 k-points): 75 s on 16 vCPUs (AMD EPYC).", "Our DFT code, r²SCAN single point with band energies (8 atoms, 128 k-points, bands at 4 k-points): 7 s on 4 vCPUs (AMD EPYC).", "Our DFT code, r²SCAN DFPT Γ-point phonons, permittivity and Born charges with their ground state (8 atoms, 96 k-points, further k-points of its own for the field's response): 49 s on 16 vCPUs (AMD EPYC).", "pydefect, finite-size charge corrections, 21 runs: 2 to 3 s each on 4 vCPUs (AMD EPYC), summing to 43 s.", "Its runs, timed or not, include those on the perfect crystal, and the semilocal search for the defect's structures."]}}